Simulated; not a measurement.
{"formula": "Zn2Pt3O8", "space_group": "C2/m", "property": "band gap", "method": {"name": "HSE06, without phonons or spin–orbit coupling, but for the values that name the coupling", "program": "dft", "known_error": "We have no test on such crystals, and in our tests on nine compounds of Pd, Pt or Ir without moments, none an oxide, fluoride or chloride, HSE06 missed the measured gap by 0.3 eV on average, either way."}, "notes": ["If this gap lies between the filled and the empty d levels of Pt, excitations within that shell can absorb light far below it.", "HSE06's band edges were sought on its k-mesh, at points where the ground state's bands lie at or near their edges, and where its own levels pointed to a narrower gap. So a place that symmetry doesn't fix is usually taken from those bands, and is only rough.", "The change that spin–orbit coupling makes to the gap is from HSE06 made self-consistent with it.", "Coordinates of k are in the reciprocal axes of the conventional cell."], "structure": {"cell": {"a": 9.559, "b": 6.022, "c": 5.319, "beta": 100.87}, "sites": [["Zn", "4i", 0.3056, 0, 0.9224], ["Pt", "2a", 0, 0, 0], ["Pt", "4h", 0, 0.2509, 0.5], ["O", "4i", 0.1049, 0, 0.3643], ["O", "4i", 0.3935, 0, 0.6225], ["O", "8j", 0.1224, 0.2273, 0.8569]], "relaxed_in": "r²SCAN", "starting_structure": "a calculated one from the Alexandria database"}, "values": {"band_gap_eV": 2.79, "gap_type": "indirect", "valence_top_at": "zone-boundary point k = (1, 0, 0)", "conduction_bottom_at": "near k = (0.64, 0, −0.41)", "least_direct_gap_eV": 2.93, "least_direct_gap_at": "near k = (0.75, 0, −0.47)", "band_gap_with_spin_orbit_eV": 2.87, "least_direct_gap_with_spin_orbit_eV": 3.0}, "ground_state": {"method": "r²SCAN", "program": "dft", "energy_above_hull_meV_per_atom": 40, "band_gap_eV": 1.5, "band_gap_with_spin_orbit_eV": 1.56, "magnetic_order": "none"}, "run_times": {"this_property": ["HSE06 single point with band energies, 2 runs (13 atoms): 16 s (36 k-points, bands at 2 k-points) and 29 s (75 k-points, bands at 9 k-points) on 16 vCPUs (AMD EPYC).", "HSE06+SOC single point with band energies (13 atoms, 36 k-points, bands at 2 k-points): 2.0 min on 16 vCPUs (AMD EPYC).", "Together these used 43 vCPU-minutes."]}}